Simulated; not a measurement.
{"formula": "InTiVBr6", "space_group": "C2", "property": "orbital make-up of the electronic states", "method": {"name": "r²SCAN+U+rVV10 (U = 1.4 eV on Ti and 1 eV on V), with Löwdin's projections of the states", "program": "our DFT code", "known_error": "In our tests on eleven compounds of Cr to Ni, VASP's U, which acts on other orbitals than our DFT code's, gave the d states 1 to 9 points more of the valence edge, in one made the lowest empty state another band's, and moved the d states' centre up by up to 0.4 eV and the anion's p down by up to 0.6 in the five where those were compared, while another choice of orbitals often changes a share by 10 to 60% of itself."}, "notes": ["Our DFT code projects the states on free atoms' orbitals, made orthogonal by Löwdin's method, and our own script averages over energy, so counts and shares are approximate.", "A shell's centre is the mean energy of the middle 80% of its filled states, over all its element's atoms, and its marks are the means around their 10% and 90% points. Its count includes its share of the bonds, so a formally empty shell has one too.", "Energies are from the valence-band top, and states are counted down to −17 eV. A shell may have gaps between its marks, so its centre is a mean and needn't be a level. Weight in a distant band can pull a mark far out, and the centre too.", "The U lowers the filled states of the shell that it acts on and raises the empty ones, so these figures depend on its size.", "The shares of the highest filled and the lowest empty state are means over any states that are degenerate with them. Those within 0.3 eV can differ, since a flatter band nearby can outweigh that state.", "The rest of the states lies in shells that aren't named, such as most elements' outer s, or in no orbital, as between the atoms. Most metals' empty p shells aren't projected on, so their neighbours' counts and shares take in part of that weight.", "These states are calculated without spin–orbit coupling, which would split Br 4p and In 5p.", "The remaining notes are on the crystal's structure and ground state.", "The crystal's structure is within 0.1 Å of space group P312.", "In our tests on five chlorides and bromides, the gap in r²SCAN with a U was up to 1.5 eV too narrow.", "r²SCAN+U+rVV10 can choose the wrong magnetic order, or give one to a crystal that really has none.", "With a U, an order of the d orbitals can distort a crystal far more than it really does."], "caution": "The crystal's structure or ground state is in some doubt; see the notes after the results.", "structure": {"cell": {"a": 6.797, "b": 11.768, "c": 6.937, "beta": 90.1}, "sites": [["In", "2a", 0, 0, 0], ["Ti", "2b", 0, 0.3348, 0.5], ["V", "2b", 0, 0.67, 0.5], ["Br", "4c", 0.1298, 0.5002, 0.715], ["Br", "4c", 0.1816, 0.1887, 0.7151], ["Br", "4c", 0.189, 0.8164, 0.7196]], "relaxed_in": "r²SCAN+U+rVV10 (U = 1.4 eV on Ti and 1 eV on V)", "starting_structure": "a calculated one from the Alexandria database"}, "values": {"filled_shells": {"In 5s": {"electrons_per_atom": 1.9, "centre_eV": -2.79, "lower_mark_eV": -5.4, "upper_mark_eV": -0.7}, "In 5p": {"electrons_per_atom": 0.8, "centre_eV": null, "lower_mark_eV": null, "upper_mark_eV": -2.4}, "Ti 3d": {"electrons_per_atom": 2.5, "centre_eV": -2.62, "lower_mark_eV": -6.2, "upper_mark_eV": -0.6}, "V 3d": {"electrons_per_atom": 3.7, "centre_eV": -1.04, "lower_mark_eV": -3.8, "upper_mark_eV": -0.2}, "Br 4p": {"electrons_per_atom": 5.4, "centre_eV": -3.27, "lower_mark_eV": -4.7, "upper_mark_eV": -2.0}}, "shares_within_0.3_eV_of_the_valence_band_top_percent": {"V 3d": 70, "Br 4p": 18, "Ti 3d": 6, "In 5s": 5, "the rest": 1}, "shares_within_0.3_eV_of_the_conduction_band_bottom_percent": {"Ti 3d": 84, "Br 4p": 11, "In 5p": 2, "V 3d": 1, "In 5s": 1, "the rest": 2}, "shares_of_the_highest_filled_state_percent": {"V 3d": 56, "Br 4p": 23, "In 5s": 12, "Ti 3d": 8, "the rest": 1}, "shares_of_the_lowest_empty_state_percent": {"Ti 3d": 84, "Br 4p": 9, "In 5p": 4, "V 3d": 1, "the rest": 2}, "other_spins_edge_below_the_valence_band_top_eV": 0.31, "other_spins_edge_above_the_conduction_band_bottom_eV": 0.72, "top_and_bottom_have_opposite_spins": false}, "ground_state": {"method": "r²SCAN+U+rVV10", "program": "our DFT code", "energy_above_hull_meV_per_atom": 40, "magnetic_order": "ferromagnetic", "kind_of_order_is_decided_in_this_method": false}, "notes_on_the_results": {"notes": ["Part of In 5p lies far down, among the s bands, which pull its lower mark down to −15.5 eV, and can pull its centre too, which comes out at −5.85 eV, so neither is given as a value.", "The remaining notes are on the crystal's structure and ground state.", "The crystal's relaxation began in space group P312 with 9 atoms in the primitive cell, and didn't keep that symmetry.", "The magnetic order is undecided, since the lowest states are too close to rank with confidence.", "The gap depends on the order: in r²SCAN+U+rVV10 and on the same k-points, another state, with opposed spins and no net moment, has a gap that is 0.19 eV wider.", "The electrons with a U may settle in several states, and this is the lowest that a search found in this cell."]}, "run_times": {"this_property": ["Our DFT code, r²SCAN+U+rVV10 single point with density of states (9 atoms, 100 k-points, 800-point k-mesh for the density of states, spin-polarised): 3.5 min on 16 vCPUs (Intel Xeon)."]}}